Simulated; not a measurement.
{"formula": "Sc2MnCuC", "space_group": "P4/mmm", "property": "Bader charges", "method": {"name": "r²SCAN, with Bader's analysis of the density", "program": "our DFT code", "known_error": "In our tests on over 100 crystals, our DFT code's and VASP's mean charges of an element differed by 0.01 e in the median, and by about 0.3 e at most, in perchlorates, where our DFT code's match a calculation with all the electrons."}, "notes": ["A Bader charge is not an oxidation state: in a salt it's usually smaller, and in an alloy it also counts how the atoms share the space.", "Our own script averages the atoms' charges, and gives any maximum of the density on a bond between two like atoms of a non-metal or metalloid to those atoms.", "Electrons between the atoms, as in an electride, count as an atom's unless the density has a maximum there.", "The remaining notes are on the crystal's structure and ground state.", "r²SCAN can give a metal moments that are too large, or that the real one lacks, and can choose the wrong order."], "values": {"mean_charges_e": {"Sc": 1.6, "Mn": 0.32, "Cu": -1.46, "C": -2.06}, "mean_basin_volumes_Å3": {"Sc": 11.2, "Mn": 15.7, "Cu": 25.5, "C": 14.1}}, "structure": {"cell": {"a": 4.495, "c": 3.843}, "sites": [["Sc", "2e", 0, 0.5, 0.5], ["Mn", "1a", 0, 0, 0], ["Cu", "1c", 0.5, 0.5, 0], ["C", "1b", 0, 0, 0.5]], "relaxed_in": "r²SCAN", "starting_structure": "a calculated one from the Alexandria database"}, "ground_state": {"method": "r²SCAN", "program": "our DFT code", "energy_above_hull_meV_per_atom": 36, "magnetic_order": "antiferromagnetic"}, "run_times": {"this_property": ["Our DFT code, r²SCAN single point with Bader charges (10 atoms, 576 k-points, spin-polarised): 53 s on 4 vCPUs (AMD EPYC)."]}}